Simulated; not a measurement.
{"formula": "Hf2CoSi2", "space_group": "P4/mbm", "property": "magnetic ground state among collinear orders", "method": {"name": "r²SCAN", "program": "dft", "known_error": "On metals of V to Ni other than oxides and halides in our tests, it told rightly whether a magnet has a net moment or is an antiferromagnet in 82 of 96, made strong magnets' net moments 14% too large on average, and gave moments to 13 of 22 that have no magnetic order. Its competing phases and elements may have used any of our builds. Put on one zero, their energies agreed within 0.13 meV per atom in nine of ten, but about one magnetic run in fifty ended in another state."}, "notes": ["The moments are spins alone, and a site's is that within a sphere whose radius is about 0.4 of its atom's shortest bond.", "The values with spin–orbit coupling rest on a further run, with no atom moved and the spins started along c. All the others leave it out.", "r²SCAN puts the magnetic metals Cr, Fe and Co too low in energy beside many of their compounds, so one that has been made can seem unstable, most of all where that element is among its competing phases.", "Plain r²SCAN's moments in the antiferromagnetic metals that we tested were about right where the measured ones are large, but 1 to 2 μB too high where those are about 2 μB or less. Plain r²SCAN also gives moments, small or large, to many metals that have no magnetic order."], "caution": "Some of these results are doubtful; see the notes after them.", "values": {"magnetic_order": "antiferromagnetic", "kind_of_order_is_decided_in_this_method": true, "net_moment_μB_per_formula_unit": 0.0, "site_moments_μB": {"Co": [0.77, -0.77]}, "with_spin_orbit": {"sizes_of_spin_moments_μB": {"Co": 0.76}}, "without_it_on_the_same_k_points": {"sizes_of_spin_moments_μB": {"Co": 0.77}}, "list_of_orders": [{"order": "the ground state's order (spins opposed in all of the Co–Co pairs at 4.13 Å and none at 4.31 Å)", "energy_meV_per_magnetic_atom": -28}, {"order": "spins opposed in all of the Co–Co pairs at 4.13 Å and half at 4.31 Å (0.5 μB on Co)", "energy_meV_per_magnetic_atom": -2.9}, {"order": "parallel spins (0.4 μB on Co)", "energy_meV_per_magnetic_atom": 0}, {"order": "no moments", "energy_meV_per_magnetic_atom": 7.8}]}, "structure": {"cell": {"a": 6.119, "c": 4.114}, "sites": [["Hf", "4g", 0.1711, 0.6711, 0], ["Co", "2b", 0, 0, 0.5], ["Si", "4h", 0.362, 0.862, 0.5]], "relaxed_in": "r²SCAN", "starting_structure": "a calculated one from the Alexandria database"}, "ground_state": {"method": "r²SCAN", "program": "dft", "energy_above_hull_meV_per_atom": 96}, "notes_on_the_results": {"notes": ["By their coarse meshes of k-points, the list's energies can be several meV off.", "The crystal lies 96 meV per atom above another structure of this formula, one built by analogy with a form of Zr₂CoSi₂, in space group C2/m.", "Spins are opposed in all of the Co–Co pairs at 4.11 Å and in none at 4.33 Å. The spins form alternating (001) layers, 4.1 Å apart.", "This is the lowest state found from nine collinear starts. The list's distances and energies, per Co, are from rougher runs with fewer k-points, on the structure relaxed from parallel spins. With the two compared states relaxed and with the full k-points, this state lies 30 meV per Co below parallel spins."]}}